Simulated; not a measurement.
{"formula": "Pb2In2Si2O9", "space_group": "Pna2_1", "property": "band gap", "method": {"name": "HSE06, without phonons or spin–orbit coupling, but for the values that name the coupling", "program": "dft", "known_error": "In our tests on 56 compounds of Tl, Pb or Bi, HSE06 without spin–orbit coupling missed the measured gap by 0.5 eV on average, and was usually too wide."}, "notes": ["The change that spin–orbit coupling makes to the gap is from HSE06 made self-consistent with it.", "HSE06's band edges weren't searched for again with the coupling, so its gap with that may really be narrower.", "In our tests on 16 gaps under 4 eV, HSE06 with the coupling was 0.2 eV narrower than measured on average, and it can be 1 eV narrower in an ionic crystal."], "caution": "The crystal's structure or ground state is in some doubt; see the notes after the results.", "structure": {"cell": {"a": 10.55, "b": 11.437, "c": 7.131}, "sites": [["Pb", "4a", 0.047, 0.0653, 0], ["Pb", "4a", 0.049, 0.5494, 0.5045], ["In", "4a", 0.0007, 0.7511, 0.9361], ["In", "4a", 0.2494, 0.089, 0.4531], ["Si", "4a", 0.2447, 0.3295, 0.1425], ["Si", "4a", 0.2486, 0.3399, 0.7157], ["O", "4a", 0.0668, 0.0955, 0.5606], ["O", "4a", 0.0681, 0.5889, 0.8374], ["O", "4a", 0.1067, 0.8431, 0.7051], ["O", "4a", 0.1092, 0.3647, 0.6243], ["O", "4a", 0.1733, 0.7438, 0.0959], ["O", "4a", 0.1691, 0.2296, 0.261], ["O", "4a", 0.1725, 0.456, 0.1436], ["O", "4a", 0.1769, 0.9646, 0.2386], ["O", "4a", 0.2355, 0.2818, 0.9251]], "relaxed_in": "r²SCAN", "starting_structure": "a measured one from the Crystallography Open Database"}, "values": {"band_gap_eV": 4.54, "gap_type": "direct", "valence_top_at": "Γ", "conduction_bottom_at": "Γ", "least_direct_gap_eV": 4.54, "band_gap_with_spin_orbit_eV": 4.34, "least_direct_gap_with_spin_orbit_eV": 4.34}, "ground_state": {"method": "r²SCAN", "program": "dft", "energy_above_hull_meV_per_atom": 0, "band_gap_eV": 3.79, "band_gap_with_spin_orbit_eV": 3.59, "magnetic_order": "none"}, "notes_on_the_results": {"notes": ["The remaining notes are on the crystal's structure and ground state.", "The ground state's band edges weren't searched for again with spin–orbit coupling, so its gap with that may be too wide."]}, "run_times": {"this_property": ["HSE06 single point with band energies (60 atoms, 8 k-points, bands at 4 k-points): 60 s on 32 vCPUs (AMD EPYC).", "HSE06 single point (60 atoms, 8 k-points): 47 s on 32 vCPUs (AMD EPYC).", "HSE06+SOC single point (60 atoms, 8 k-points): 7.4 min on 32 vCPUs (AMD EPYC).", "Together these used 4.9 vCPU-hours."]}}